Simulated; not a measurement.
{"formula": "BaMoO4", "space_group": "I4_1/a", "property": "the electronic and static permittivities, Born charges and optical vibrations at Γ", "method": {"name": "the dielectric response, starting from the crystal as relaxed in HSEsol", "program": "our DFT code", "run_in": "HSEsol", "as_run": ["Our DFT code calculated the response to a field and the vibrations at Γ by perturbation theory in HSEsol, for the relaxed crystal. The force constants come from a coarser k-mesh than usual, and are corrected by the change that r²SCAN shows between the two."], "by_quantity": ["birefringence: HSEsol, of the electrons alone, at long wavelengths; in size", "refractive index: HSEsol, of the electrons alone, at long wavelengths"], "in_general": "Perturbation theory gives the electronic permittivity and, except in most magnets, the Born charges. Where it can't take the ground state's functional, another stands in. Harmonic vibrations give the ions' part. Against measurements, r²SCAN's electronic permittivity was typically 5% off (HSE06's 2%), at worst 31% high or 66% low, and the top frequency 3%. Across 120 crystals, r²SCAN's static permittivity was typically 4% off below 20, and 21% above. Our DFT code gives the electrons' response and force constants. A repeat uses VASP. Our own scripts take slopes where runs give only forces or Berry phases, impose symmetry and sum rules, find the modes, and apply Gonze and Lee's formulas."}, "notes": ["Our DFT code calculated the response to a field and the vibrations at Γ by perturbation theory in HSEsol, for the relaxed crystal. The force constants come from a coarser k-mesh than usual, and are corrected by the change that r²SCAN shows between the two."], "values": {"electronic_permittivity": 3.32, "static_permittivity": 9.4, "refractive_index": 1.822, "birefringence": 0.007, "lowest_optical_vibration_at_Γ_in_cm⁻¹": 78, "highest_vibration_at_Γ_without_the_longitudinal_shift_in_cm⁻¹": 948, "highest_vibration_at_Γ_with_the_longitudinal_shift_in_cm⁻¹": 949}, "structure": {"origin_choice": 2, "cell": {"a": 5.559, "c": 12.59}, "sites": [["Ba", "4a", 0, 0.25, 0.125], ["Mo", "4b", 0, 0.25, 0.625], ["O", "16f", 0.1213, 0.0179, 0.7026]], "relaxed_in": "HSEsol", "starting_structure": "a measured one from the Crystallography Open Database"}, "notes_on_the_results": {"notes": ["Electronic permittivity ε∞, with the ions held: 3.33 in the plane of a and b and 3.30 along c, with a mean of 3.32. Well below the gap and above the vibrations, the mean gives a refractive index of 1.822, and the birefringence is 0.007, with the lower index for a field along c.", "Born charges in e, as means over directions: Ba +3.04, Mo +4.29, O −1.83 (principal values −3.45, −1.16 and −0.88).", "Static permittivity, with the ions free and the cell held: 10.1 in the plane of a and b and 8.00 along c, with a mean of 9.39. Of the 6.08 that the ions add to the mean, 2.59 comes from the vibration at 104 cm⁻¹ (kinetic energy 64% O and 28% Ba), 1.11 from that at 144 cm⁻¹ (55% O, 26% Ba and 19% Mo) and 1.04 from that at 129 cm⁻¹ (53% Ba, 32% Mo and 15% O). The polar vibrations' mean frequency, weighted by what each adds and taken over inverse squares, is 130 cm⁻¹.", "Optical vibrations at Γ, without the longitudinal shift, run from 78 to 948 cm⁻¹, and number 33. The lowest one's kinetic energy is 54% Mo, 24% Ba and 22% O, and the highest one's 100% O. With the field that a long polar wave brings, the highest frequency in any direction is 949 cm⁻¹, and that vibration's kinetic energy is 79% O and 21% Mo."]}, "run_times": {"this_calculation": ["Our DFT code, HSEsol DFPT Γ-point phonons with their ground state (12 atoms, 3×3×3 k-mesh): 4.9 min on 16 vCPUs (Intel Xeon).", "Our DFT code, r²SCAN DFPT Γ-point phonons with their ground state, 2 runs (12 atoms): 42 s (3×3×3 k-mesh) and 95 s (4×4×4 k-mesh) on 16 vCPUs (Intel Xeon).", "Our DFT code, HSEsol single point (12 atoms, 16 k-points): 14 s on 16 vCPUs (Intel Xeon).", "Our DFT code, HSEsol DFPT permittivity and Born charges with their ground state (12 atoms, 16 k-points): 74 s on 16 vCPUs (Intel Xeon).", "Together these used 2.3 vCPU-hours."]}}